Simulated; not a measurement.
{"formula": "Na4Ag2SbP", "space_group": "Amm2", "property": "band gap", "method": {"name": "HSE06, without phonons or spin–orbit coupling, but for the values that name the coupling", "program": "dft", "known_error": "In our tests on 80 compounds of Cu or Ag, HSE06 missed the measured gap by 0.35 eV on average, and was usually too narrow."}, "notes": ["The change that spin–orbit coupling makes to the gap is from HSE06 made self-consistent with it.", "Coordinates of k are in the reciprocal axes of the conventional cell."], "structure": {"cell": {"a": 5.639, "b": 8.956, "c": 7.564}, "sites": [["Na", "4d", 0, 0.1712, 0], ["Na", "4e", 0.5, 0.1816, 0.287], ["Ag", "4c", 0.2517, 0, 0.6717], ["Sb", "2a", 0, 0, 0.3681], ["P", "2b", 0.5, 0, 0.9361]], "relaxed_in": "r²SCAN", "starting_structure": "a calculated one from the Open Quantum Materials Database"}, "values": {"band_gap_eV": 1.15, "gap_type": "indirect, but nearly direct", "valence_top_at": "zone-boundary point k = (0, 1, 0)", "conduction_bottom_at": "Γ", "least_direct_gap_eV": 1.18, "least_direct_gap_at": "zone-boundary point k = (0, 1, 0)", "band_gap_with_spin_orbit_eV": 1.12, "least_direct_gap_with_spin_orbit_eV": 1.15}, "ground_state": {"method": "r²SCAN", "program": "dft", "energy_above_hull_meV_per_atom": 11, "band_gap_eV": 0.93, "band_gap_with_spin_orbit_eV": 0.9, "magnetic_order": "none"}, "run_times": {"this_property": ["HSE06 single point with band energies, 2 runs (8 atoms): 10 s (3×3×3 k-mesh, bands at 1 k-point) and 34 s (105 k-points, bands at 5 k-points) on 16 vCPUs (Intel Xeon).", "HSE06+SOC single point with band energies (8 atoms, 3×3×3 k-mesh, bands at 1 k-point): 55 s on 16 vCPUs (Intel Xeon).", "Together these used 26 vCPU-minutes."]}}